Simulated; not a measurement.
{"formula": "Sr6Bi2AsN", "space_group": "P2_1/c", "property": "band gap under pressure", "method": {"name": "r²SCAN+rVV10, from cells of slightly less and more volume with the shape and atoms relaxed, at 0 K", "program": "dft", "known_error": "In our tests of r²SCAN on nine mostly stiff crystals without moments, the gap's dE/d ln V was on average 1.0 eV from the measured one and its dE/dP 7 meV per GPa, though a soft crystal's error per GPa can be many times that."}, "notes": ["The slopes leave out spin–orbit coupling, which can change them.", "The remaining notes are on the crystal's structure and ground state.", "Without spin–orbit coupling, the gap in r²SCAN+rVV10 of a compound of Pb, Bi or Po can be far wider than the real one, as it is in PbTe and Bi₂Te₃.", "With spin–orbit coupling a gap in r²SCAN+rVV10 is usually too narrow, so it needn't be nearer the real one than the gap without."], "structure": {"cell": {"a": 7.712, "b": 7.811, "c": 13.413, "beta": 124.97}, "sites": [["Sr", "4e", 0.2005, 0.0156, 0.2664], ["Sr", "4e", 0.2577, 0.691, 0.0351], ["Sr", "4e", 0.3454, 0.2218, 0.0344], ["Bi", "4e", 0.2584, 0.0401, 0.7503], ["As", "2a", 0, 0, 0], ["N", "2d", 0.5, 0, 0.5]], "relaxed_in": "r²SCAN+rVV10", "starting_structure": "a calculated one from the Alexandria database"}, "values": {"gap_slope_with_pressure_meV_per_GPa": 71.5, "gap_slope_with_log_volume_eV": -2.79, "least_direct_gap_slope_with_log_volume_eV": -2.79, "hydrostatic_bulk_modulus_GPa": 39.0}, "ground_state": {"method": "r²SCAN+rVV10", "program": "dft", "energy_above_hull_meV_per_atom": 50, "band_gap_eV": 0.91, "band_gap_with_spin_orbit_eV": 0.7, "magnetic_order": "none"}, "notes_on_the_results": {"notes": ["With 2% less and more volume (steps of 0.02 in ln V), and the shape and atoms relaxed, the pressure changes by +0.81 and −0.75 GPa, which is a bulk modulus of 39.0 GPa. Each 1% of volume changes a by 0.31%, b by 0.39% and c by 0.30%, and the angles too.", "The r²SCAN+rVV10 gap changes by +56 meV when squeezed and by −56 meV when stretched, so dE/d ln V is −2.79 eV and dE/dP is 71.5 meV per GPa.", "The gap stays direct, so the least direct gap has nearly the same slope."]}, "run_times": {"this_property": ["r²SCAN+rVV10 relaxation in a fixed cell, 7 runs (20 atoms, 75 k-points): from 15 s (1 step) to 72 s (4 steps) on 16 vCPUs, summing to 4.0 min.", "r²SCAN+rVV10 single point with band energies, 3 runs (20 atoms, 36 k-points): from 16 s (bands at 47 k-points) to 25 s (bands at 38 k-points) on 16 vCPUs, summing to 61 s.", "Together these used 80 vCPU-minutes."]}}